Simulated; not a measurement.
{"formula": "ZrCl4", "space_group": "P2/c", "property": "lattice thermal conductivity", "of": {"temperature_K": 600}, "method": {"name": "the phonons' Boltzmann equation with three-phonon, four-phonon and isotope scattering, and wave-like tunnelling between branches, on forces from r²SCAN+rVV10", "program": "The DFT code, phono3py 4.13 and FourPhonon 1.3, with our own scripts for the force constants", "known_error": "In our tests near 300 K, some in PBEsol, crystals that were too anharmonic for this method or had imaginary modes came out at 0.3 to 4 times the measured value."}, "notes": ["An element's sites are numbered in the order in which the structure lists them.", "Wavevectors q are in the reciprocal axes of the conventional cell.", "The remaining notes are on the crystal's structure and ground state.", "The gap of a halide in r²SCAN+rVV10 is typically 25 to 35% too narrow, by our tests."], "caution": "Some of these results are doubtful; see the notes after them.", "structure": {"cell": {"a": 6.307, "b": 7.341, "c": 6.214, "beta": 109.05}, "sites": [["Zr", "2e", 0, 0.1672, 0.25], ["Cl", "4g", 0.2306, 0.1093, 0.9973], ["Cl", "4g", 0.2572, 0.3684, 0.4852]], "relaxed_in": "r²SCAN+rVV10", "starting_structure": "a measured one from the Crystallography Open Database"}, "values": {"conductivity_W_per_m_K": null}, "ground_state": {"method": "r²SCAN+rVV10", "program": "dft", "energy_above_hull_meV_per_atom": 0, "magnetic_order": "none"}, "notes_on_the_results": {"notes": ["The conductivity isn't settled, since at 600 K the calculated widths of its phonons are on average 11.9% of their frequencies, and we trust this perturbation theory only up to 8%. Without four-phonon scattering, whose calculated rates are unsure once they are so high, the mean width would be 6.2%. The fitted force constants give no imaginary phonon.", "Much of the heat would pass by tunnelling between modes, which this method overestimates in a crystal of weakly bound layers, chains or molecules. The solution itself came to 0.40 W/(m K), as a mean over directions. That and the figures below may be far off, and count as no values. In our tests, crystals that were too anharmonic mostly came out at 0.4 to 0.9 times their measured conductivities, but CuI at 4 times. The force constants were fitted to the forces in 142 randomly displaced supercells, with Born charges found by perturbation theory with r²SCAN.", "By direction, the solution came to 0.31 W/(m K) along a, 0.34 along b and 0.57 along c, and its principal values are 0.29, 0.34 and 0.57. The lowest lies 4° from the normal to b and c. The lowest isn't settled, since much of it is tunnelling between modes, which this method overestimates across weakly bound layers or chains. The middle principal value, 0.34, may be too high, since 51% of it is tunnelling between modes, which this method overestimates across weakly bound chains or molecules.", "The heat capacity is 1.49 MJ/(m³ K). In displacements as large as classical thermal motion's, the cubic forces are 28% of the harmonic ones. The strongest bonds set that figure, which says little of a loosely held atom. Over all the modes, most of which carry little heat, the phonons' widths are on average 11.9% of their frequencies, and would be 6.2% without four-phonon scattering. Four-phonon collisions make 32% of the scattering of those that carry the heat.", "Half of the heat is carried by phonons below 30 cm⁻¹, and nine tenths below 194, in a spectrum that reaches 430 and whose widest gap runs from 230 to 278. Half is carried by free paths of over 3.5 nm, in modes that hold 1.4% of the heat capacity. Half is carried by phonons that are faster than 1.7 km/s, and half by those that live longer than 2.0 ps. These medians follow whichever modes still carry the heat, so more scattering can raise them.", "By frequency, in steps of 50 cm⁻¹ from zero, the shares of the heat are 77, 7, 6, 1, 2, 1 and 4%, with 3% above 350. By branch, counted from the lowest at each wavevector, the first 6 carry 25, 29, 23, 1, 1 and 1%, and the other 24 together 20%.", "These are the 8 modes with the largest shares of the heat on this mesh of 891 wavevectors, each with its number of equivalent wavevectors, its frequency, speed and lifetime, and their joint share: branch 3 at q = (1/9, 0, −1/11), ×2, 18 cm⁻¹, 3.1 km/s, 8.0 ps, 2.3%; branch 3 at q = (0, 0, 1/11), ×2, 18 cm⁻¹, 3.5 km/s, 6.5 ps, 2.0%; branch 3 at q = (0, 1/9, 1/11), ×4, 23 cm⁻¹, 3.3 km/s, 3.8 ps, 1.8%; branch 3 at q = (0, 1/9, 0), ×2, 13 cm⁻¹, 2.6 km/s, 9.5 ps, 1.6%; branch 1 at q = (1/9, 1/9, 0), ×4, 12 cm⁻¹, 2.1 km/s, 6.2 ps, 1.3%; branch 2 at q = (1/9, 0, −1/11), ×2, 14 cm⁻¹, 2.2 km/s, 9.1 ps, 1.3%; branch 3 at q = (1/9, 0, 0), ×2, 18 cm⁻¹, 2.7 km/s, 5.5 ps, 1.2%; branch 3 at q = (1/9, 1/9, −1/11), ×4, 24 cm⁻¹, 3.0 km/s, 2.9 ps, 1.2%. The modes nearest Γ also stand for the longer waves that the mesh misses, so their shares, and those of the lowest frequencies, depend on the mesh. The four-phonon rates are sampled at random, so the lifetime and share of a mode that is scattered mostly that way can be far off.", "It would be 35% higher without four-phonon scattering, the same with one isotope of each element, and the same by relaxation times, which treat every collision as resisting the flow. Tunnelling between modes gives 42% of it, or 0.17 W/(m K), which is left out of the shares of the heat above. Our own correction for the longest sound waves, which phono3py's mesh samples poorly, gives 6% of the conductivity. In grains of 100 nm, whose walls scatter every phonon, it is 0.39 W/(m K), or 98% as much. Of the heat in those grains, tunnelling aside, half is carried below 31 cm⁻¹ and nine tenths below 201, and the lowest three branches carry 75%. Tunnelling isn't calculated again for the mean values without four-phonon scattering, with one isotope of each element and in grains, but is held at 0.17 W/(m K).", "By the fitted force constants, the lowest optical mode at Γ is 46 cm⁻¹, with 81% of its kinetic energy on Cl (59% on Cl2 and 22% on Cl1) and 19% on Zr; and the lowest mode of the waves that double the cell, at q = (1/2, 0, 0), is 22 cm⁻¹, moving the atoms mostly along c, with 58% of its kinetic energy on Cl (32% on Cl1 and 27% on Cl2) and 42% on Zr. Under 40 cm⁻¹ the fit can be off by tens of cm⁻¹, and can hide a weak instability.", "At 600 K its phonons are strongly damped. Heat then also shifts their frequencies, which is left out, and can change the value by a third or more.", "A separate calculation of its harmonic spectrum, by frozen waves, found no imaginary mode at its own wavevectors."]}, "run_times": {"this_property": ["Drawing of randomly displaced supercells: 2 s on 4 vCPUs (AMD EPYC).", "r²SCAN+rVV10 single point, 110 runs: from 6 s (40 atoms, 4 k-points) to 16 s (50 atoms, 2×2×2 k-mesh) on 16 vCPUs (AMD EPYC), summing to 18 min.", "r²SCAN+rVV10 single point, 36 runs: from 8 s (30 atoms, 4 k-points) to 27 s (50 atoms, 2 k-points) on 4 vCPUs (AMD EPYC), summing to 8.3 min.", "r²SCAN DFPT permittivity and Born charges with their ground state (10 atoms, 45 k-points, further k-points of its own for the field's response): 8 s on 16 vCPUs (AMD EPYC).", "phono3py and FourPhonon, phonon Boltzmann transport with three-phonon scattering and randomly sampled four-phonon processes, after a fit of force constants to given forces (10 atoms, 891 three-phonon q-points): 3.9 min on 16 vCPUs (AMD EPYC).", "Together these used 6.4 vCPU-hours."]}}